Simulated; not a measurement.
{"formula": "NaTl2NpCl8", "space_group": "P2/m", "property": "magnetic ground state among collinear orders", "method": {"name": "r²SCAN+rVV10", "program": "dft", "known_error": "On compounds of Ce, Yb and the actinides in our tests, it told rightly whether a magnet has a net moment or is an antiferromagnet in 29 of 41, and gave moments to 30 of 43 that have no magnetic order."}, "notes": ["The moments are spins alone, and a site's is that within a sphere whose radius is about 0.4 of its atom's shortest bond.", "A label such as Cl1 counts that element's sites, in the structure's order.", "The values with spin–orbit coupling rest on a further run, with no atom moved and the spins started along c. All the others leave it out. A small change in an actinide's spin doesn't show that the coupling matters little.", "The polarisation is averaged over about 0.1 eV.", "A partly filled 5f shell has several states in r²SCAN, and a calculation can end in one that is up to 0.1 eV per atom above the lowest, with another gap and another ranking of the magnetic orders.", "The moments on neptunium are the spins alone, without the orbital moment, which opposes the spin and is usually as large or larger. The real moments on neptunium, and their order, may be quite different, or they may vanish.", "r²SCAN+rVV10 can give a metal moments that are too large, or that the real one lacks, and can choose the wrong order."], "caution": "Some of these results are doubtful; see the notes after them.", "values": {"magnetic_order": "ferromagnetic", "kind_of_order_is_decided_in_this_method": false, "net_moment_μB_per_formula_unit": 2.01, "magnetisation_T": 0.064, "site_moments_μB": {"Tl": -0.12, "Np": 2.81, "Cl1": -0.17, "Cl2": -0.07, "Cl3": -0.04}, "spin_polarisation_at_fermi_level_percent": 65, "with_spin_orbit": {"sizes_of_spin_moments_μB": {"Np": 2.65, "Cl": {"from": 0.04, "to": 0.16}}, "net_spin_moment_μB_per_formula_unit": 1.88}, "without_it_on_the_same_k_points": {"sizes_of_spin_moments_μB": {"Np": 2.81, "Cl": {"from": 0.04, "to": 0.17}}, "net_spin_moment_μB_per_formula_unit": 2.01}, "list_of_orders": [{"order": "spins opposed in all of the Np–Np pairs at 6.47 Å, all at 6.65 Å and none at 8.55 Å", "energy_meV_per_magnetic_atom": -0.9}, {"order": "parallel spins", "energy_meV_per_magnetic_atom": 0}, {"order": "spins opposed in all of the Np–Np pairs at 6.47 Å, none at 6.65 Å and all at 8.55 Å", "energy_meV_per_magnetic_atom": 18.7}, {"order": "spins opposed in none of the Np–Np pairs at 6.47 Å, all at 6.65 Å and all at 8.55 Å", "energy_meV_per_magnetic_atom": 19.4}]}, "structure": {"cell": {"a": 6.473, "b": 8.554, "c": 6.645, "beta": 91.97}, "sites": [["Na", "1a", 0, 0, 0], ["Tl", "2l", 0.5, 0.2424, 0.5], ["Np", "1b", 0, 0.5, 0], ["Cl", "2m", 0.2555, 0, 0.3375], ["Cl", "2n", 0.2091, 0.5, 0.3394], ["Cl", "4o", 0.2341, 0.2743, 0.8725]], "relaxed_in": "r²SCAN+rVV10", "starting_structure": "a calculated one from the Alexandria database"}, "ground_state": {"method": "r²SCAN+rVV10", "program": "dft", "energy_above_hull_meV_per_atom": 108}, "notes_on_the_results": {"notes": ["By their coarse meshes of k-points, the list's energies can be several meV off.", "The crystal's strongest bonds, judged by their lengths, formed layers before its relaxation, and now form a three-dimensional network.", "The magnetic order is undecided, since the lowest states are too close to rank with confidence. One of them has opposed spins and no net moment, and the values are for another.", "No state is clearly lower than this one, of those found from 14 collinear starts. The list's distances and energies, per Np, are from rougher runs with fewer k-points, on the structure relaxed from parallel spins. With the two compared states relaxed and with the full k-points, the best other state lies 0.3 meV per Np lower. That is so slight that parallel spins are shown by convention. The list leaves out further states, from +27 up.", "The minority spin has a gap of 1.80 eV, with the Fermi level within 0.05 eV of its lower edge. r²SCAN puts the filled 5f levels of neptunium too high and the empty ones too low, which can close a gap, and then makes its magnetic order and spin polarisation unreliable. Such salts are usually insulators, so the real crystal may well have a gap."]}}